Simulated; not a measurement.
{"material": "amorphous Zr₂Al₂O₇", "defect": "Ce in place of Zr", "method": "These results are calculated by density functional theory, in the hybrid HSE06 unless a key names another functional. The film is modelled by 6 periodic cells, with no surface, which were chosen from 8 for a low energy and a wide gap. First the learned potential PET-MAD-S 1.6 quenched them from the melt at about 60 K/ps, with springs to keep hot anions from pairing. r²SCAN then aged each by keeping whichever of over 100 local disturbances lowered it, and r²SCAN+rVV10 relaxed it to zero stress. Plain r²SCAN then relaxed its atoms once more. Each site is a random Zr atom of a cell. The film only relaxes about the defect, and isn't melted or annealed with it, so an impurity that was there during growth may be bonded otherwise. Our plane-wave PAW DFT code relaxed each charge at fixed volume and spin, first in r²SCAN (500 eV) from distorted starts and from the neighbouring charges' structures, and then in HSE06 (450 eV) from the best of those, at Γ. Spin–orbit coupling and zero-point motion are left out. Charged cells have Kumagai and Oba's correction, and vertical levels that of Gake et al., both in our own code, with the film's dielectric constants from perturbation theory in r²SCAN, at Γ in one to three of its cells.", "known_error": "In our tests, mostly on vacancies, H and main-group guests in oxides and nitrides, a site's thermodynamic level in HSE06 moved by 0.05 eV in VASP at the same structures (root mean square), by 0.2 in a cell four times as large, and by 0.2 with 60% more starts, which moved a mean of six sites by 0.1. Most hardly moved, and a few by 1 eV or more. Those starts moved HSE06's vertical levels by 0.4 eV, and formation energies in both HSE06 and r²SCAN by 0.2, apart from two sites in Si₃N₄. Where we compared them, HSE06's gaps of such cells lay from about 1.5 eV under measured ones (SiO₂ and AlN) to about 1 over (Nb₂O₅), so whether a level near an edge is in a real film's gap isn't settled.", "check_against_measurements": "In HSE06, eleven vertical levels in amorphous oxides were 0.9 eV from measured absorption, photoemission and detrapping energies (root mean square), which misses our bar of 0.6, though an absorption also has the attraction that these leave out. The error in a change was 1.2 eV, against 2.1 for predicting none. HSE06's thermodynamic levels in two silicate glasses failed against redox potentials in melts: under 80% of pairs were in order, and changes were worse than predicting none. A melt compensates each charge and these cells don't, and the errors follow the defect's charge, by about 1 eV for each unit.", "definitions": "A level is the Fermi level at which two relaxed charges are equal in energy, whatever barrier lies between them. A vertical level keeps the atoms of its first charge, and has no attraction between electron and hole. Each method's edges are its own highest filled and lowest empty levels of the same cell with nothing added. They can be tail states, and they and the film's own traps can lie on the miscoordinated atoms that a fast quench leaves. U is the level at which a charge gains an electron less that at which it loses one. It is given only at sites where every carrier is on or beside the defect, and the spin on the Ce changes in both steps with no bond between anions made or broken, so its mean needn't be the difference of the mean levels. A carrier counts as spread if under about half of it lies in a sphere of 15 atoms' volume. So small a cell can't hold a shallow, hydrogen-like state. A state with no unpaired electron is spin-restricted. Each method has its own state of each charge, which is the lowest that it found, except that one with a spread carrier has to be 0.7 eV lower to count, and one with a carrier trapped elsewhere 0.5 eV. Charges that weren't tried can be lower, as the film itself can trap further carriers. A bond is any contact within 0.45 Å of the covalent radii's sum that no third atom bridges at over 80°. Formation energies have the Fermi level at the method's own valence edge, and exchange atoms with fcc Ce and ω-Zr. They leave out what the glass itself gained, where undoing the defect shows a gain. If the Ce held all the change, its formal valence would be the charge plus 4. An atom's spin or share is that in its Voronoi cell.", "charges_tried": ["+1", "0", "−1"], "site": "3 of 6", "place_angstrom": [2.76, 7.1, 2.16], "bonds_of_the_Zr_that_was_there_in_r2scan": "O at 2.06, O at 2.09, O at 2.12, O at 2.15, O at 2.17, O at 2.32, O at 2.38 Å", "the_host_cells_atoms_by_number_of_bonds_in_r2scan": {"Al": {"4": 6, "5": 11, "6": 3}, "O": {"2": 1, "3": 41, "4": 27, "5": 1}, "Zr": {"6": 5, "7": 9, "8": 6}}, "structure_before_relaxing_made_from_the_r2scan_host": {"lattice_angstrom": [[10.714, -0.112, -0.117], [-0.111, 10.955, 0.181], [-0.117, 0.184, 10.579]], "positions_angstrom": {"Al1": [8.22, 5.97, 4.53], "Al2": [-0.12, 9.54, 8.45], "Al3": [1.67, 11.92, 8.99], "Al4": [3.03, 5.37, 9.95], "Al5": [2.36, 6.04, 5.57], "Al6": [3.88, 1.42, 3.73], "Al7": [2.24, 8.37, 7.06], "Al8": [3.09, 9.42, 4.25], "Al9": [5.32, 5.04, 1.35], "Al10": [0.44, 10.5, 5.94], "Al11": [8.19, 6.18, 1.5], "Al12": [6.21, 10.92, 4.42], "Al13": [10.07, 7.25, 6.2], "Al14": [9.05, 4.87, 7.51], "Al15": [2.43, 8.72, 9.98], "Al16": [0.48, 9.7, 2.77], "Al17": [6.4, 0.67, 9.99], "Al18": [9.58, 0.92, 4.0], "Al19": [8.04, 8.99, 10.18], "Al20": [10.27, 1.46, 7.39], "O21": [3.46, 7.43, 6.14], "O22": [1.35, 4.75, 6.34], "O23": [5.18, 2.95, 7.46], "O24": [4.55, 4.38, 10.53], "O25": [7.58, 3.0, 1.59], "O26": [10.49, 10.19, 4.18], "O27": [0.03, 1.33, 9.42], "O28": [7.52, 8.66, 8.51], "O29": [3.18, 10.85, 3.2], "O30": [9.52, 5.05, 0.88], "O31": [9.71, 9.64, 9.77], "O32": [1.08, 7.31, 6.11], "O33": [3.54, 7.08, 9.63], "O34": [7.69, 10.77, 10.78], "O35": [8.66, 0.64, 7.5], "O36": [5.28, 4.23, 2.88], "O37": [8.04, 10.95, 4.48], "O38": [4.25, 8.09, 3.63], "O39": [9.62, 4.55, 9.16], "O40": [3.62, 9.01, 1.01], "O41": [9.45, 2.41, 0.06], "O42": [1.24, 5.3, 9.75], "O43": [9.86, 9.13, 6.68], "O44": [9.32, 5.28, 5.77], "O45": [4.66, 10.03, 5.07], "O46": [3.22, 2.28, 2.34], "O47": [9.79, 1.19, 2.27], "O48": [10.56, 1.17, 5.52], "O49": [6.85, 3.41, 5.56], "O50": [5.54, 9.14, 7.09], "O51": [0.85, 3.25, 1.36], "O52": [8.86, 7.26, 0.18], "O53": [2.43, 5.87, 3.78], "O54": [8.99, 2.66, 4.07], "O55": [9.31, 3.02, 7.04], "O56": [4.94, 0.8, 0.14], "O57": [1.74, 8.62, 3.27], "O58": [7.41, 7.53, 2.46], "O59": [2.77, 5.2, 1.28], "O60": [2.07, 10.51, 10.01], "O61": [8.18, 5.06, 3.06], "O62": [6.55, 6.13, 5.12], "O63": [6.73, 2.38, 9.48], "O64": [6.9, 5.35, 0.56], "O65": [1.14, 8.31, 8.6], "O66": [1.11, 2.54, 7.71], "O67": [3.78, 1.5, 5.49], "O68": [9.22, 7.45, 4.58], "O69": [6.28, -2.27, 10.36], "O70": [6.42, 0.61, 5.99], "O71": [7.17, 8.8, 5.33], "O72": [0.19, 4.42, 3.54], "O73": [3.35, 1.3, 7.99], "O74": [9.58, 9.36, 1.94], "O75": [1.88, 2.93, 4.71], "O76": [3.47, 9.21, 8.28], "O77": [1.38, 7.54, 0.54], "O78": [9.65, 6.64, 7.86], "O79": [4.77, 6.65, 1.66], "O80": [1.06, -0.05, 1.41], "O81": [2.39, 2.13, 10.19], "O82": [5.61, 6.62, 7.51], "O83": [6.43, 9.87, 2.97], "O84": [0.66, 10.96, 7.73], "O85": [7.36, 4.45, 8.02], "O86": [3.86, 4.81, 5.86], "O87": [3.2, 4.16, 8.53], "O88": [5.94, 11.2, 8.5], "O89": [2.13, 9.81, 5.86], "O90": [5.67, 1.46, 3.52], "Zr91": [3.04, 0.32, 0.98], "Zr92": [10.71, 3.5, 5.26], "Zr93": [9.77, 0.45, 11.0], "Zr94": [5.72, 4.83, 6.61], "Zr95": [4.5, 0.0, 6.83], "Zr96": [7.2, 2.18, 7.24], "Zr97": [7.54, 9.91, 7.02], "Zr98": [5.23, 8.06, 8.8], "Zr99": [9.63, 3.32, 2.13], "Zr100": [2.14, 3.94, 2.8], "Zr101": [8.36, 9.04, 3.54], "Zr102": [10.45, 6.58, 9.86], "Zr103": [5.53, 8.5, 1.83], "Zr104": [5.37, 7.84, 5.46], "Zr105": [7.83, 4.01, 10.19], "Zr106": [4.36, 2.7, 9.4], "Zr107": [0.49, 3.38, 9.95], "Zr108": [6.79, 3.18, 3.46], "Zr109": [2.87, 3.12, 6.61], "Ce110": [2.76, 7.1, 2.16]}}, "gap_in_hse06_ev": 5.06, "gap_in_r2scan_ev": 3.94, "levels": [{"charges": "+1/0", "above_valence_edge_in_hse06_ev": 0.96, "below_conduction_edge_in_hse06_ev": 4.1, "above_valence_edge_in_r2scan_ev": -0.23, "notes_on_hse06": ["Here a carrier lies mainly on the film's atoms beyond the defect's first neighbours at charge +1, in a trap that the film has anyway or that the defect made."]}, {"charges": "0/−1", "above_valence_edge_in_hse06_ev": 3.05, "below_conduction_edge_in_hse06_ev": 2.02, "above_valence_edge_in_r2scan_ev": 2.69}], "vertical_levels": [{"from_charge": "0", "to_charge": "−1", "above_valence_edge_in_hse06_ev": 4.27, "below_conduction_edge_in_hse06_ev": 0.79}, {"from_charge": "−1", "to_charge": "0", "above_valence_edge_in_hse06_ev": 1.85, "below_conduction_edge_in_hse06_ev": 3.21}], "states_in_hse06": [{"charge": "+1", "unpaired_electrons": 1, "carriers": "some trapped elsewhere in the film", "lowest_of_the_charges_tried_at_fermi_levels": "below 0.96 eV", "formation_energy_in_r2scan_ev": 0.92, "correction_included_in_hse06_ev": 0.19, "bonds_of_the_added_Ce": "O at 2.18, O at 2.19, O at 2.23, O at 2.23, O at 2.26, O at 2.45, O at 2.46 Å", "atoms_with_most_spin": [{"atom": "O75", "spin": 0.51, "from_the_added_atom_angstrom": 5.0, "bonds": "Zr at 2.10, Zr at 2.15, Zr at 2.29 Å"}, {"atom": "O22", "spin": 0.48, "from_the_added_atom_angstrom": 5.0, "bonds": "Al at 1.83, Zr at 2.09, Zr at 2.27 Å"}], "other_minima": [{"uncorrected_energy_over_this_in_hse06_ev": 0.58, "unpaired_electrons": 1, "carriers": "on or beside the defect"}, {"uncorrected_energy_over_this_in_hse06_ev": 0.84, "unpaired_electrons": 1, "carriers": "on or beside the defect"}], "unpaired_electrons_tried_in_either_method": [1], "starts": {"HSE06": 4, "r²SCAN": 15}, "largest_force_ev_per_angstrom": 0.017, "relaxed_positions_of_atoms_that_moved_over_0.15_angstrom": {"O46": [3.17, 2.29, 2.53], "O75": [1.85, 3.1, 4.9], "O77": [1.29, 7.57, 0.41], "Zr92": [10.52, 3.46, 5.25]}}, {"charge": "0", "unpaired_electrons": 0, "lowest_of_the_charges_tried_at_fermi_levels": "above 0.96 eV and below 3.05 eV", "formation_energy_in_r2scan_ev": 0.69, "bonds_of_the_added_Ce": "O at 2.17, O at 2.17, O at 2.24, O at 2.25, O at 2.27, O at 2.45, O at 2.50 Å", "unpaired_electrons_tried_in_either_method": [0], "starts": {"HSE06": 1, "r²SCAN": 8}, "largest_force_ev_per_angstrom": 0.017}, {"charge": "−1", "unpaired_electrons": 1, "carriers": "on or beside the defect", "lowest_of_the_charges_tried_at_fermi_levels": "above 3.05 eV", "formation_energy_in_r2scan_ev": 3.38, "correction_included_in_hse06_ev": 0.01, "bonds_of_the_added_Ce": "O at 2.27, O at 2.32, O at 2.34, O at 2.37, O at 2.37, O at 2.53, O at 2.57 Å", "atoms_with_most_spin": [{"atom": "Ce110", "spin": 0.97}], "unpaired_electrons_tried_in_either_method": [1], "starts": {"HSE06": 1, "r²SCAN": 8}, "largest_force_ev_per_angstrom": 0.061, "relaxed_positions_of_atoms_that_moved_over_0.15_angstrom": {"Al9": [5.16, 5.0, 1.3], "O24": [4.75, 4.36, 10.32], "O40": [3.66, 9.11, 0.91], "O53": [2.46, 5.64, 3.85], "O57": [1.7, 8.75, 3.38], "O59": [3.1, 4.92, 1.22], "O77": [1.2, 7.63, 0.33], "O79": [4.93, 6.68, 1.62]}}]}